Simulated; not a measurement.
{"formula": "K2SiH5F", "space_group": "I4mm", "property": "band gap", "method": {"name": "HSE06, without phonons or spin–orbit coupling, but for the values that name the coupling", "program": "dft", "known_error": "In our tests on 150 semiconductors to which it gave 1 to 4 eV, HSE06 missed the measured gap by 0.3 eV on average, and was up to about 1 eV too narrow in ionic ones."}, "notes": ["Coordinates of k are in the reciprocal axes of the conventional cell."], "values": {"band_gap_eV": 3.93, "gap_type": "indirect", "valence_top_at": "zone-boundary point k = (0, 0, 1)", "conduction_bottom_at": "Γ", "least_direct_gap_eV": 4.32, "least_direct_gap_at": "Γ", "band_gap_with_spin_orbit_eV": 3.93}, "structure": {"cell": {"a": 5.488, "c": 7.984}, "sites": [["K", "4b", 0, 0.5, 0], ["Si", "2a", 0, 0, 0.2398], ["H", "2a", 0, 0, 0.042], ["H", "8c", 0.2044, 0.2044, 0.2428], ["F", "2a", 0, 0, 0.463]], "relaxed_in": "r²SCAN", "starting_structure": "a calculated one from the Alexandria database"}, "ground_state": {"method": "r²SCAN", "program": "dft", "energy_above_hull_meV_per_atom": 0, "band_gap_eV": 3.32, "magnetic_order": "none"}, "notes_on_the_results": {"notes": ["Spin–orbit coupling doesn't change the gap in r²SCAN on this structure, and so is taken not to change HSE06's."]}, "run_times": {"this_property": ["HSE06 single point with band energies (9 atoms, 75 k-points, bands at 1 k-point): 20 s on 16 vCPUs (Intel Xeon).", "r²SCAN+SOC single point with band energies (9 atoms, 75 k-points, with a search for the band edges over many further k-points): 11 s on 16 vCPUs (Intel Xeon).", "Together these used 8.3 vCPU-minutes.", "Of these, the runs added for a study of the band edges with spin–orbit coupling (methods run: r²SCAN+SOC) used 2.9 vCPU-minutes.", "A calculation may also rest on runs that weren't added for it."]}}